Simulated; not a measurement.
{"formula": "LaTi2Sn", "space_group": "Cmcm", "property": "relaxed structure and formation energy", "method": {"name": "r²SCAN", "program": "dft", "known_error": "On alloys and other crystals with few anions or none in our tests, it missed measured formation enthalpies by 0.05 eV per atom and volumes by 1.5% on average. Its competing phases and elements may have used any of our builds. Put on one zero, their energies agreed within 0.13 meV per atom in nine of ten, but about one magnetic run in fifty ended in another state."}, "notes": ["The values with spin–orbit coupling rest on a further run, with no atom moved and the spins started along c. All the others leave it out.", "The hull is built from a list of measured and predicted phases of these elements, in the same method. Most of those were relaxed by a learned potential and then loosely by DFT, which in a few left the potential's cell as it was.", "In our tests the cohesive energies of 22 transition metals missed by 0.4 eV per atom on average, and a compound carries its elements' errors in proportion.", "The states at the Fermi level are averaged over about 0.1 eV.", "A label such as Ti1 counts that element's sites, in the structure's order.", "Our list of phases has no other structure of this formula, so none was compared.", "r²SCAN puts grey tin, the reference for Sn, about 0.1 eV per atom too far below white tin, the metal (against the real difference in Mehl et al., arXiv:2010.07168). So a metal's formation energy can be about 0.1 eV too high for each Sn atom, as our fit to measured intermetallics also finds, with a wide scatter. That changes its energy above the hull only where elemental Sn is a competing phase.", "r²SCAN can give a metal moments that are too large, or that the real one lacks, and can choose the wrong order."], "caution": "Some of these results are doubtful; see the notes after them.", "structure": {"cell": {"a": 4.349, "b": 20.939, "c": 4.327}, "sites": [["La", "4c", 0, 0.19, 0.25], ["Ti", "4c", 0, 0.5438, 0.25], ["Ti", "4c", 0, 0.9574, 0.25], ["Sn", "4c", 0, 0.3615, 0.25]], "relaxed_in": "r²SCAN", "before_relaxation": {"source": "a guess, made by putting other elements into a known structure and scaling its cell", "space_group": "Cmcm", "cell": {"a": 4.335, "b": 20.888, "c": 4.328}, "sites": [["La", "4c", 0, 0.1887, 0.25], ["Ti", "4c", 0, 0.5492, 0.25], ["Ti", "4c", 0, 0.9494, 0.25], ["Sn", "4c", 0, 0.3409, 0.25]]}}, "values": {"formation_energy_eV_per_atom": -0.434, "energy_above_hull_meV_per_atom": 59, "cohesive_energy_eV_per_atom": 4.57, "band_gap_eV": 0.0, "states_at_fermi_level_per_eV_per_atom": 0.5, "unenhanced_sommerfeld_coefficient_mJ_per_K2_per_mol_of_atoms": 1.17, "density_g_per_cm3": 5.96, "volume_Å3_per_atom": 24.63, "magnetic_order": "ferromagnetic", "kind_of_order_is_decided_in_this_method": false, "net_moment_μB_per_formula_unit": 0.85, "formation_energy_with_spin_orbit_eV_per_atom": -0.436, "band_gap_with_spin_orbit_eV": 0.0, "states_at_fermi_level_with_spin_orbit_per_eV_per_atom": 0.5, "dimensions_of_bonding": 3, "is_polar": false, "nearest_neighbours_Å": {"Ti–Ti": 2.8, "Ti–Sn": 2.93, "La–Sn": 3.25}, "neighbours": {"La": "5 Sn (4 at 3.25 and 1 at 3.59 Å), 4 Ti (2 at 3.76 and 2 at 3.77 Å) and 4 La at 3.96 Å", "Ti1": "8 Ti (2 at 2.83, 2 at 2.84 and 4 at 3.07 Å), 2 Sn at 2.93 Å and 2 La at 3.76 Å", "Ti2": "8 Ti (2 at 2.80, 2 at 2.83 and 4 at 3.07 Å), 2 Sn at 2.96 Å and 2 La at 3.77 Å", "Sn": "4 Ti (2 at 2.93 and 2 at 2.96 Å) and 5 La (4 at 3.25 and 1 at 3.59 Å)"}, "lowest_mixture_of_other_formulas": [{"formula": "La4Sn3", "space_group": "I-43d", "share_of_atoms": 0.438, "formation_energy_eV_per_atom": -0.931, "structure_is_by_analogy": true}, {"formula": "Ti", "share_of_atoms": 0.312}, {"formula": "Ti3Sn", "space_group": "Pm-3n", "share_of_atoms": 0.25, "formation_energy_eV_per_atom": -0.344, "structure_is_by_analogy": true}], "energy_above_that_mixture_meV_per_atom": 59}, "notes_on_the_results": {"notes": ["DFT reaches this structure both by itself and after a learned potential has taken the relaxation's first steps. No distortion of lower symmetry was looked for, except any that an order of spins or orbitals brings, so the crystal may be unstable against one.", "The crystal's relaxation moved far from the starting structure.", "The formation energy is relative to double hcp La, ω-Ti (lower in r²SCAN than its usual form) and grey Sn.", "The magnetic order is undecided, since the lowest states are too close to rank with confidence."]}, "run_times": {"relaxation_and_ground_state": ["The learned potential PET-MAD, first guess at the structure, which DFT may not use (8 atoms): 16 s on 4 vCPUs (AMD EPYC).", "r²SCAN single point, 8 runs (8 atoms): from 15 s (270 k-points, light settings) to 81 s (270 k-points, spin-polarised, light settings) on 4 vCPUs (AMD EPYC), summing to 4.8 min.", "r²SCAN single point, 16 runs (spin-polarised): from 18 s (8 atoms, 480 k-points) to 42 s (16 atoms, 120 k-points, light settings) on 16 vCPUs (AMD EPYC), summing to 8.3 min.", "r²SCAN relaxation, 3 runs (8 atoms, spin-polarised): from 17 s (80 k-points, 6 steps) to 24 s (243 k-points, 5 steps) on 16 vCPUs (AMD EPYC), summing to 59 s.", "r²SCAN single point with band energies (8 atoms, 480 k-points, bands at 194 k-points, spin-polarised): 26 s on 16 vCPUs (AMD EPYC).", "r²SCAN single point with density of states (8 atoms, 100 k-points, 800-point k-mesh for the density of states, spin-polarised): 20 s on 16 vCPUs (AMD EPYC).", "r²SCAN+SOC single point with density of states (8 atoms, 100 k-points, 800-point k-mesh for the density of states): 28 s on 16 vCPUs (AMD EPYC).", "Together these used 3.1 vCPU-hours."]}}